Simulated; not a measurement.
{"formula": "LaCoNi2Ga4", "space_group": "R-3m", "property": "relaxed structure and formation energy", "method": {"name": "r²SCAN", "program": "dft", "known_error": "On magnetic metals in our tests, it missed measured formation enthalpies by 0.08 eV per atom and volumes by 2% on average. Its competing phases and elements may have used any of our builds. Put on one zero, their energies agreed within 0.13 meV per atom in nine of ten, but about one magnetic run in fifty ended in another state."}, "notes": ["A learned potential took the relaxation's first steps, and DFT finished it. No distortion of lower symmetry was looked for, except any that an order of spins or orbitals brings, so the crystal may be unstable against one.", "The hull is built from a list of measured and predicted phases of these elements, in the same method. Most of those were relaxed by a learned potential and then loosely by DFT, which in a few left the potential's cell as it was.", "In our tests the cohesive energies of 22 transition metals missed by 0.4 eV per atom on average, and a compound carries its elements' errors in proportion.", "The states at the Fermi level are averaged over about 0.1 eV.", "A label such as Ga1 counts that element's sites, in the structure's order.", "Our list of phases has no other structure of this formula, so none was compared.", "r²SCAN puts the magnetic metals Cr, Fe and Co too low in energy beside many of their compounds, so one that has been made can seem unstable, most of all where that element is among its competing phases. In our tests, the formation energies of CoSb, Co₂P, Zr₂Co, HfCo₂, FeGe, FeSi and Cr₃Si lay about 0.1 to 0.2 eV per atom above measured ones, but those of Pt's alloys with Cr or Fe (CrPt₃, FePt, FePt₃ and Fe₃Pt) lay about as far below.", "r²SCAN can give a metal moments that are too large, or that the real one lacks, and can choose the wrong order."], "caution": "Some of these results are doubtful; see the notes after them.", "structure": {"cell": {"a": 4.064, "c": 26.902}, "sites": [["La", "3a", 0, 0, 0], ["Co", "3b", 0, 0, 0.5], ["Ni", "6c", 0, 0, 0.2268], ["Ga", "6c", 0, 0, 0.1333], ["Ga", "6c", 0, 0, 0.4091]], "relaxed_in": "r²SCAN", "before_relaxation": {"source": "a calculated one from the Alexandria database", "space_group": "R-3m", "cell": {"a": 4.099, "c": 26.982}, "sites": [["La", "3a", 0, 0, 0], ["Co", "3b", 0, 0, 0.5], ["Ni", "6c", 0, 0, 0.2271], ["Ga", "6c", 0, 0, 0.1337], ["Ga", "6c", 0, 0, 0.4079]]}}, "values": {"formation_energy_eV_per_atom": -0.453, "energy_above_hull_meV_per_atom": 66, "cohesive_energy_eV_per_atom": 4.12, "band_gap_eV": 0.0, "states_at_fermi_level_per_eV_per_atom": 0.48, "unenhanced_sommerfeld_coefficient_mJ_per_K2_per_mol_of_atoms": 1.12, "density_g_per_cm3": 7.69, "volume_Å3_per_atom": 16.03, "magnetic_order": "antiferromagnetic", "kind_of_order_is_decided_in_this_method": true, "net_moment_μB_per_formula_unit": 0.0, "dimensions_of_bonding": 3, "is_polar": false, "nearest_neighbours_Å": {"Co–Ga": 2.45, "Ni–Ga": 2.45, "La–Ga": 3.11}, "neighbours": {"La": "6 Ga at 3.11 Å [octahedron, angles 82 to 98°]", "Co": "8 Ga (2 at 2.45 and 6 at 2.51 Å) and 6 Ni at 2.85 Å", "Ni": "7 Ga (3 at 2.45, 3 at 2.49 and 1 at 2.52 Å) and 3 Co at 2.85 Å", "Ga1": "4 Ni (3 at 2.45 and 1 at 2.52 Å), 3 Co at 2.51 Å and 3 Ga at 2.81 Å", "Ga2": "1 Co at 2.45 Å, 3 Ni at 2.49 Å, 3 Ga at 2.81 Å and 3 La at 3.11 Å"}, "shortest_distances_of_other_pairs_Å": {"La–Ni": 3.7, "Ni–Ni": 4.0}, "lowest_mixture_of_other_formulas": [{"formula": "LaNiGa3", "space_group": "I4mm", "share_of_atoms": 0.417, "formation_energy_eV_per_atom": -0.665, "structure_is_from": "OQMD"}, {"formula": "LaNi2Ga3", "space_group": "Cmcm", "share_of_atoms": 0.25, "formation_energy_eV_per_atom": -0.612, "structure_is_by_analogy": true}, {"formula": "Ni2Ga3", "space_group": "P-3m1", "share_of_atoms": 0.208, "formation_energy_eV_per_atom": -0.426, "structure_is_from": "the Materials Project"}, {"formula": "Co", "share_of_atoms": 0.125}], "energy_above_that_mixture_meV_per_atom": 66}, "notes_on_the_results": {"notes": ["The formation energy is relative to double hcp La, ferromagnetic fcc Co (lower in r²SCAN than its usual form), ferromagnetic fcc Ni and α-Ga.", "In its magnetic order, a distortion strains the crystal by up to 0.3%, which is averaged out in the structure that is given."]}, "run_times": {"relaxation_and_ground_state": ["The learned potential PET-OMat, first guess at the structure, which DFT may not use (8 atoms): 15 s on 4 vCPUs (AMD EPYC).", "r²SCAN single point, 6 runs (8 atoms): from 12 s (338 k-points, light settings) to 58 s (722 k-points, spin-polarised) on 4 vCPUs (Intel Xeon), summing to 2.9 min.", "r²SCAN single point, 6 runs (spin-polarised): from 8 s (16 atoms, 169 k-points, light settings) to 60 s (16 atoms, 336 k-points) on 16 vCPUs, summing to 2.2 min.", "r²SCAN relaxation, 2 runs (spin-polarised, 5 steps): 8 s (8 atoms, 392 k-points) and 16 s (16 atoms, 144 k-points) on 16 vCPUs (AMD EPYC).", "r²SCAN single point with band energies (16 atoms, 336 k-points, bands at 226 k-points, spin-polarised): 32 s on 16 vCPUs (AMD EPYC).", "Together these used 63 vCPU-minutes."]}}